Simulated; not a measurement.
{"formula": "Sr2O(CN2)", "space_group": "R-3m", "property": "self-trapping of a carrier as a small polaron", "of": {"carrier": "electron"}, "method": {"name": "r²SCAN supercell at one k-point, searched from several distortions in PBEsol, with the carrier's self-interaction avoided by taking its energy from an orbital of the distorted, neutral cell and its forces from a run with a twentieth of it, and corrected for the cell's size", "program": "VASP 6.6.1, with our DFT code for the permittivities, and pydefect 0.10.1 for the correction", "known_error": "In 34 cases in oxides and halides, of which only three were free holes, it agreed with measurement on whether a carrier traps itself."}, "notes": ["The remaining notes are on the crystal's structure and ground state.", "The gap in r²SCAN is typically 20 to 30% too narrow, by our tests."], "caution": "Some of these results are doubtful; see the notes after them.", "values": {"trapping_energy_eV": null}, "structure": {"cell": {"a": 3.806, "c": 24.217}, "sites": [["Sr", "6c", 0, 0, 0.2268], ["C", "3a", 0, 0, 0], ["O", "3b", 0, 0, 0.5], ["N", "6c", 0, 0, 0.0507]], "relaxed_in": "r²SCAN", "starting_structure": "a calculated one, made by putting other elements into a structure from the Materials Project or the Crystallography Open Database and relaxing it with the learned potential PET-OMat"}, "ground_state": {"method": "r²SCAN", "program": "our DFT code", "energy_above_hull_meV_per_atom": 27, "magnetic_order": "none"}, "notes_on_the_results": {"notes": ["The supercell has 48 atoms, and its images lie 9.9 Å apart. In that cell, at one mean-value k-point, away from Γ, VASP relaxed two starting distortions with PBEsol, and then with r²SCAN the lowest that stayed localised. In r²SCAN, at that k-point, the undistorted cell's lowest empty orbital is 87% on Sr and 8% on C, counting only what lies within spheres about the atoms, which would miss much of it if it is s-like. The electron's level is the energy of the lowest empty orbital of the distorted, neutral cell.", "The numbers below aren't settled, and the electron may not be trapped at all, since it is spread over many atoms, and bound only by the correction for the cell's size.", "The electron may trap itself, but gains only 0.07 eV over a free one at the conduction-band bottom, which is within this method's error. Its level lies 1.14 eV below that edge, and the distortion costs 1.07 eV of that. In this small cell the electron is on the verge of spreading out, so these numbers are for the lowest-energy structure in which it stayed localised. The true polaron may be a little wider, with a slightly different energy, and its level's depth is less certain than usual.", "22% of its orbital is on one Sr, with 48% in all on three more Sr nearby. The first Sr's 3 bonds to N, of 2.58 Å, lengthen by 0.02 Å, and its 3 bonds to O, of 2.64 Å, lengthen by between 0.07 and 0.11 Å.", "These energies already include pydefect's correction for the cell's small size, mostly for the ions' polarisation beyond it. It lowers the electron's energy by 0.44 eV and deepens its level by 0.86 eV, but those parts depend on the supercell, and only the totals belong to the crystal. The correction uses a high-frequency permittivity of 2.9 to 3.9 by axis, and a static permittivity of 10.6 to 11.8 by axis.", "Hopping barrier: not settled, since at a hop's midpoint the carrier spreads too far for this cell to show whether it is still bound."]}, "run_times": {"this_property": ["Our DFT code, r²SCAN single point (6 atoms, 100 k-points): 4 s on 4 vCPUs (AMD EPYC).", "Our DFT code, r²SCAN DFPT Γ-point phonons, permittivity and Born charges with their ground state (6 atoms, 100 k-points, further k-points of its own for the field's response): 22 s on 4 vCPUs (AMD EPYC).", "pydefect, finite-size charge corrections, 4 runs: 2 to 3 s each on 4 vCPUs, summing to 11 s."]}}